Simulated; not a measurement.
{"step": "SiCl3I* → SiCl3* + I*", "face": "NiSi(010)", "about": "Part of a network of reactions for the thermal atomic layer deposition of NiSi on itself. The slab was cut from the crystal at rev-vdW-DF2's lattice (a = 5.156, b = 3.364, c = 5.600 Å), and is 6.7 Å thick, with its lowest 40% of atoms held and Ni and Si outermost. In rev-vdW-DF2 its surface energy is 16% above that of the lowest face that was tried, (111), at chemical potentials midway between those of the film's equilibria with its two neighbouring solids. In rev-vdW-DF2's tests of this slab with Cl, CO and an adatom, a finer k-mesh than the energies' moved an energy of adsorption by up to 0.01 eV (0.9%), a wider cell (where the site was the same) by 0.05 eV (3.9%), and more held layers by 0.03 eV (2.3%), where the percentages are of those energies' mean size. Large adsorbates in the wide cell also shift the top atoms sideways, by up to 0.5 Å, which those tests don't cover. ", "method": "Plane-wave PAW DFT in our DFT code. rev-vdW-DF2 made the structures and vibrations, from starts that learned potentials proposed, and r²SCAN+rVV10, optB88-vdW and RPBE are single points on those structures. optB88-vdW is close kin to rev-vdW-DF2, so their agreement shows little, and RPBE has no dispersion, so it binds large fragments too weakly. A star marks what is adsorbed. Each fragment is alone in its cell on a clean face, where a film that grows is crowded and rough. Energies are electronic, with no zero-point energy unless they say so. The slab is Ni40Si40, with its lowest 32 atoms held, in a cell of 1.16 nm² by 25 Å, with a dipole correction. Its k-mesh is 2×2 shifted for structures and 3×3 shifted for energies, which are extrapolated from a Gaussian smearing of 0.2 eV. Each energy had a search for lower electronic states. rev-vdW-DF2's also tested for a magnet, and the other methods have spin only where it found one. Wavenumbers are with the slab held still, so by the reduced mass the stretch of a bond to one of its atoms is too low, by up to about half where that atom is much the lighter. Reactants and products are each at their lowest found, and apart, from runs that aren't among those timed here. For a metal complex that any cycle doses, a whole silane, H2, O2, O3 and N2O, that is only among the forms in which it lands from the gas. Free molecules and solids were relaxed in rev-vdW-DF2 too, in cells and meshes of their own, and each method has one cutoff for them and the slab. Atoms count as bonded within 1.22 times the sum of their covalent radii plus 0.1 Å, and hollows of different stacking aren't told apart.", "search": "The learned potential PET-MAD began 18 scans and 40 guesses with the bonds half made, and refined the lowest, which it also tried at 24 other places. Another learned potential climbed from 32 copies of the lowest tops. DFT tried 3 of the lowest paths, and a lower one may exist. Moves between sites and conformers are taken to be faster than the step. One calculator jumped between all these structures, which is the likely cause of any warning on its trajectory's energy.", "known_errors": ["Against 15 barriers of small molecules on Ru, Rh, Ir and NiAl, derived from measurements (three are those of functionals that match molecular beams, one of them RPBE), the mean absolute error was 0.41 eV (46% of the mean size) in rev-vdW-DF2, 0.50 (55%) in r²SCAN+rVV10, 0.35 (39%) in optB88-vdW and 0.16 (18%) in RPBE. On average rev-vdW-DF2 put the 7 from the gas 0.56 eV (77%) too low, the 5 splittings on the surface 0.29 eV (31%) too low and the 3 recombinations 0.28 eV (22%) too high. In rev-vdW-DF2, 29 differences between them of over 0.2 eV (0.87 on average) were 58% off, and 86% had the right sign. So rev-vdW-DF2 missed our pass mark (0.2 eV and 25%, with differences under 50% off and 85% right in sign). RPBE met it. Trends between faces are barely tested. No measured case had a halogen, a precursor or a large ligand, or was on Mo or a silicide.", "A random 162 steps were searched again on PET-MAD alone, about three times as hard and from another seed. In rev-vdW-DF2 its top was over 0.1 eV lower (about 14% of a typical barrier) in 24, and that much higher in 11. Only 10 of the lower ones were converged saddles that lead to the products, and those were at most 0.5 eV lower.", "As a test of the program alone, VASP made r²SCAN+rVV10 single points on the same structures for 1099 steps of smaller fragments without spin. Its barriers differed from our DFT code's by a mean 0.004 eV (0.6% of their mean size), and by at most 0.03."], "outcome": "The top is a saddle that was converged on DFT's forces, with a negative curvature along its mode. DFT relaxations from its two sides gave the structures before and after it. Those could stop at 0.05 eV/Å, so either may be a shelf and no true minimum.", "top_above_the_reactants_eV": {"rev-vdW-DF2": 0.29, "r²SCAN+rVV10": 0.32, "optB88-vdW": 0.3, "RPBE": 0.53, "range": "0.24 eV, 67% of their mean size (0.03 eV without RPBE)"}, "top_above_the_free_molecule_eV": {"rev-vdW-DF2": -0.34, "r²SCAN+rVV10": -0.36, "optB88-vdW": -0.4, "RPBE": 0.8, "range": "1.20 eV, 253% of their mean size (0.06 eV without RPBE)", "signs": "differ, but only by RPBE's"}, "reaction_energy_eV": {"rev-vdW-DF2": -1.42, "r²SCAN+rVV10": -1.63, "optB88-vdW": -1.37, "RPBE": -1.03, "range": "0.60 eV, 44% of their mean size (0.26 eV without RPBE)", "signs": "agree"}, "rates": {"about": "By transition-state theory, at kT/h over the highest in free energy of the top and the two sides, with no tunnelling, diffusion or count of equivalent paths. Where two fragments meet, a constant is per site, and is to be multiplied by both coverages. The adsorbate's atoms vibrate harmonically on a rigid slab, with imaginary modes and those under 50 cm⁻¹ raised to that, which understates the entropy of what is loosely bound.", "°C": [200, 300, 400], "forward": {"rev-vdW-DF2_zero_point_change_to_the_top_eV": -0.02, "rev-vdW-DF2_prefactor_over_the_top_at_300_°C_per_s": "2.3e+12", "log10_rate_constant_per_s": {"rev-vdW-DF2": [9.5, 10.0, 10.4], "r²SCAN+rVV10": [9.1, 9.7, 10.1], "optB88-vdW": [9.3, 9.9, 10.3], "RPBE": [6.8, 7.8, 8.5], "range": [2.7, 2.2, 1.9], "range_without_RPBE": [0.4, 0.3, 0.3]}}, "backward": {"rev-vdW-DF2_zero_point_change_to_the_top_eV": -0.01, "rev-vdW-DF2_prefactor_over_the_top_at_300_°C_per_s": "2.3e+12", "log10_rate_constant_per_s": {"rev-vdW-DF2": [-5.7, -2.6, -0.3], "r²SCAN+rVV10": [-8.4, -4.8, -2.2], "optB88-vdW": [-5.3, -2.2, -0.1], "RPBE": [-4.3, -1.3, 0.7], "range": [4.1, 3.5, 2.9], "range_without_RPBE": [3.1, 2.6, 2.1]}}, "from_the_gas": {"about": "Of an ideal gas that is trapped at every collision, and then either leaves or takes this step, on 15 sites a nm².", "collisions_per_site_and_s_at_10_Pa": [5000.0, 4500.0, 4200.0], "log10_chance_per_collision": {"rev-vdW-DF2": [-1.2, -1.6, -1.9], "r²SCAN+rVV10": [-1.0, -1.4, -1.7], "optB88-vdW": [-0.6, -1.0, -1.4], "RPBE": [-13.3, -11.6, -10.4], "range": [12.7, 10.6, 9.0], "range_without_RPBE": [0.6, 0.6, 0.5]}}}, "in_rev-vdW-DF2": {"apart": {"SiCl3I*": "I to 1 Ni", "SiCl3*": "Si to 1 Si; Cl to 1 Ni", "I*": "I to 1 Ni and 2 Si"}, "along_the_path": {"before": {"eV_against_the_top_on_the_structures_mesh": -0.26, "parting_Si2–I5_Å": 2.5, "bonded": "I to 1 Ni"}, "top": {"eV_against_the_top_on_the_structures_mesh": 0.0, "parting_Si2–I5_Å": 2.59, "bonded": "I to 1 Ni"}, "after": {"eV_against_the_top_on_the_structures_mesh": -1.59, "parting_Si2–I5_Å": 4.25, "bonded": "Si to 1 Si; Cl to 1 Ni; I to 2 Ni and 1 Si"}}, "at_the_top": {"bonds_to_the_slab_Å": {"I5–Ni(s)": [2.62]}, "own_bonds_Å": {"Cl1–Si2": 2.07, "Si2–Cl3": 2.06, "Si2–Cl4": 2.09, "Si2–I5": 2.59}, "bader_charge_e": -0.12, "bader_charges_e": {"Cl1": -0.71, "Si2": 2.27, "Cl3": -0.72, "Cl4": -0.72, "I5": -0.23}, "work_function_eV": {"clean": 5.01, "with_it": 5.01}, "d_band_centre_of_the_bonded_atoms_when_clean_eV": -1.77, "largest_move_of_a_slab_atom_Å": 0.17, "wavenumbers_cm-1": "97i 16 28 40 46 65 97 101 126 136 187 253 430 500 535", "structure_Å": "Cl1 0.00 0.00 5.22; Si2 0.16 -0.45 3.20; Cl3 1.16 -2.25 3.18; Cl4 -1.84 -0.60 2.63; I5 1.47 1.67 2.48; Ni(s) 2.29 1.11 0.06"}}, "notes": ["SiCl3I* is taken as it lands from the gas, with no full bond from its Si to the slab. A form with one may be much lower, and may be the one in which it lands on another face.", "In RPBE the reactant lies above the free molecule at this structure, so that method's rates here mean little."], "run_times": ["a search for a fragment's poses with the learned potential PET-MAD (85 atoms): 358 s on 16 vCPUs (Intel Xeon).", "a search for a step's saddles with the learned potential PET-MAD (85 atoms): 1,824 s on 16 vCPUs (AMD EPYC).", "rev-vdW-DF2 search for a saddle and its ends in our DFT code, with the learned potential PET-MAD choosing the steps (85 atoms): 1,450 s on 16 vCPUs (Intel Xeon).", "rev-vdW-DF2 relaxation of a slab in our DFT code (80 atoms): 40 s on 16 vCPUs (Intel Xeon).", "rev-vdW-DF2 single point on a slab in our DFT code, with a search for lower electronic states, 3 runs (80 to 85 atoms): 38 to 545 s each on 16 vCPUs (Intel Xeon).", "r²SCAN+rVV10 single point on a slab in our DFT code, with a search for lower electronic states, 2 runs (80 to 85 atoms): 205 to 477 s each on 16 vCPUs (Intel Xeon).", "optB88-vdW single point on a slab in our DFT code, with a search for lower electronic states, 2 runs (80 to 85 atoms): 35 to 37 s each on 16 vCPUs (AMD EPYC).", "RPBE single point on a slab in our DFT code, with a search for lower electronic states, 2 runs (80 to 85 atoms): 28 to 86 s each on 16 vCPUs (AMD EPYC, Intel Xeon).", "searches for saddles and their ends with a learned potential, and not DFT (85 atoms): 38 s on one shared H100.", "rev-vdW-DF2 force constants of an adsorbate by finite differences in our DFT code (85 atoms): 546 s on 16 vCPUs (AMD EPYC)."]}